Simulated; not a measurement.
{"formula": "Ba5Nb2O9(O2)", "space_group": "C2/c", "property": "orbital make-up of the electronic states", "method": {"name": "r²SCAN, with Löwdin's projections of the states", "program": "our DFT code", "known_error": "In our tests on 61 crystals, our DFT code and VASP agreed within 0.05 eV on a centre and 1 point on a share nine times in ten, but another choice of orbitals often changes a share by 10 to 60% of itself, and typically moves a centre by 0.1 eV, or by 0.3 for an early metal's d and 0.7 for a metal's p."}, "notes": ["Our DFT code projects the states on free atoms' orbitals, made orthogonal by Löwdin's method, and our own script averages over energy, so counts and shares are approximate.", "A shell's centre is the mean energy of the middle 80% of its filled states, over all its element's atoms, and its marks are the means around their 10% and 90% points. Its count includes its share of the bonds, so a formally empty shell has one too.", "What a shell has below the lowest energy that is counted, as in the 2s bands of N, O and F, is left out, so its count can be short.", "Energies are from the valence-band top, and states are counted down to −12 eV, or −17 for Ba 5p. A shell may have gaps between its marks, so its centre is a mean and needn't be a level. Weight in a distant band can pull a mark far out, and the centre too.", "The shares of the highest filled and the lowest empty state are means over any states that are degenerate with them. Those within 0.3 eV can differ, since a flatter band nearby can outweigh that state.", "The rest of the states lies in shells that aren't named, such as most elements' outer s, or in no orbital, as between the atoms. Most metals' empty p shells aren't projected on, so their neighbours' counts and shares take in part of that weight.", "The empty d shell of Ba is projected on for the shares, and not for the counts.", "The d shell of Ba is wide enough to take in part of the neighbours' states, so its weight in the filled states can be too high.", "These states are calculated without spin–orbit coupling, which would split Ba 5p.", "The remaining notes are on the crystal's structure and ground state.", "In a wide-gap oxide of Ti, V, Nb, Ta, Mo or W, the gap in r²SCAN is typically 0 to 15% below the measured edge of absorption, by our tests."], "values": {"filled_shells": {"Ba 5p": {"electrons_per_atom": 5.9, "centre_eV": -11.36, "lower_mark_eV": -12.0, "upper_mark_eV": -10.3}, "Nb 4d": {"electrons_per_atom": 2.6, "centre_eV": -3.89, "lower_mark_eV": -4.7, "upper_mark_eV": -3.1}, "O 2p": {"electrons_per_atom": 5.0, "centre_eV": -2.5, "lower_mark_eV": -4.4, "upper_mark_eV": -0.8}}, "shares_within_0.3_eV_of_the_valence_band_top_percent": {"O 2p": 92, "Ba 5d": 5, "the rest": 3}, "shares_within_0.3_eV_of_the_conduction_band_bottom_percent": {"Nb 4d": 51, "O 2p": 25, "Ba 5d": 17, "the rest": 8}, "shares_of_the_highest_filled_state_percent": {"O 2p": 96, "Ba 5d": 2, "the rest": 2}, "shares_of_the_lowest_empty_state_percent": {"Nb 4d": 50, "O 2p": 22, "Ba 5d": 18, "the rest": 9}}, "structure": {"cell": {"a": 6.077, "b": 10.46, "c": 18.371, "beta": 91.43}, "sites": [["Ba", "4e", 0, 0.163, 0.25], ["Ba", "8f", 0.0027, 0.4992, 0.3608], ["Ba", "8f", 0.0112, 0.1641, 0.4774], ["Nb", "8f", 0.0063, 0.1672, 0.6699], ["O", "4e", 0, 0.6853, 0.25], ["O", "8f", 0.027, 0.0064, 0.6235], ["O", "8f", 0.1056, 0.4635, 0.5009], ["O", "8f", 0.208, 0.2436, 0.8928], ["O", "8f", 0.2201, 0.0964, 0.7572], ["O", "8f", 0.2413, 0.2563, 0.3722]], "relaxed_in": "r²SCAN", "starting_structure": "a calculated one from the Alexandria database"}, "ground_state": {"method": "r²SCAN", "program": "our DFT code", "energy_above_hull_meV_per_atom": 0, "magnetic_order": "none"}, "notes_on_the_results": {"notes": ["The highest energy at which Ba 5p holds most of the states is −10.70 eV, and the next band begins 5.35 eV above that."]}, "run_times": {"this_property": ["Our DFT code, r²SCAN single point with density of states, 2 runs (36 atoms, 75 k-points, 363-point k-mesh for the density of states): 1.8 min each on 16 vCPUs (AMD EPYC).", "Of these, the runs added for the analysis of the shells (methods run: r²SCAN) used 29 vCPU-minutes.", "Of these, the runs added for the analysis of the band edges (methods run: r²SCAN) used 29 vCPU-minutes.", "A calculation may also rest on runs that weren't added for it."]}}